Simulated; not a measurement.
{"step": "IrCp(CO)2* → Ir(cyclo[CCHCHCHCH])(CO)2* + H*", "covered_by": "NH*, 9 in the cell, or 5.6 a nm²", "abbreviations": {"Cp": "cyclopentadienyl, C5H5"}, "face": "Ir(111)", "about": "Part of a network of reactions for the thermal atomic layer deposition of Ir on itself. The slab was cut from the crystal at rev-vdW-DF2's lattice (a = 3.859 Å), and is 11.1 Å thick, with its lowest 67% of atoms held. In rev-vdW-DF2's tests of this slab with Cl, CO and an adatom, a finer k-mesh than the energies' moved an energy of adsorption by up to 0.02 eV (1.0%), a wider cell (where the site was the same) by 0.05 eV (2.3%), and more held layers by 0.06 eV (2.9%), where the percentages are of those energies' mean size.", "method": "Plane-wave PAW DFT in our DFT code. rev-vdW-DF2 made the structures and vibrations, from starts that learned potentials proposed, and r²SCAN+rVV10, optB88-vdW and RPBE are single points on those structures. optB88-vdW is close kin to rev-vdW-DF2, so their agreement shows little. RPBE has no dispersion, so it binds large fragments too weakly, to the slab and to each other. A star marks what is adsorbed. Energies are electronic, with no zero-point energy unless they say so. PET-MAD ran with D3 dispersion. The slab is Ir150, with its lowest 100 atoms held, in a cell of 1.61 nm² by 30 Å, with a dipole correction. Its k-mesh is 2×2 shifted for structures and 3×3 shifted for energies, which are extrapolated from a Gaussian smearing of 0.2 eV. Each energy had a search for lower electronic states. rev-vdW-DF2's also tested for a magnet, and the other methods have spin only where it found one. In a bond or a structure the slab's atoms are marked (s) and the layer's (l), and z is from the slab's highest atom under the layer alone. Atoms count as bonded within 1.22 times the sum of their covalent radii plus 0.1 Å, and hollows of different stacking aren't told apart. Wavenumbers are with the slab held still, so by the reduced mass the stretch of a bond to one of its atoms is too low, by up to about half where that atom is much the lighter. The layer is held still too, so the stretch of a heavy atom's bond to one of its light atoms can be several times too low. The layer's copies are spectators, and whatever the equation names is added to them. Every structure has that same count, which stay whole on the slab but are arranged anew, and its energy is taken against the layer alone, as its own search arranged it, which needn't be the lowest way. What is added can squeeze the spectators into the rest of a small cell, which can cost more than on a wide face at this coverage. Only a metal atom that is added, bare or in a complex, may bond to spectators, and not if one of its ligands is their like. Any other bond to one counts as another species, and so as another step. Whether such a layer would form, or last at a process's temperature, isn't tested here. Each reactant and product is at its lowest found, in a cell of its own with the whole layer. But IrCp(CO)2* was sought by landing the free molecule, so a lower form may lie behind a barrier. A path may pass through such a form, and the values still count from the given one.", "the_layer_alone_in_rev-vdW-DF2": {"copies_by_their_bonds": {"N to 3 Ir": 9}}, "search": "The learned potential PET-MAD began 18 scans and 40 guesses with the bonds half made, tried tops in 64 further arrangements of the spectators, and refined the lowest. DFT tried 2 of its lowest paths, and a lower one may exist. Moves between sites, of the spectators too, are taken to be faster than the step.", "known_errors": ["Against 15 barriers of small molecules on Ru, Rh, Ir and NiAl, derived from measurements (three are those of functionals that match molecular beams, one of them RPBE), the mean absolute error was 0.41 eV (46% of the mean size) in rev-vdW-DF2, 0.50 (55%) in r²SCAN+rVV10, 0.35 (39%) in optB88-vdW and 0.16 (18%) in RPBE. On average rev-vdW-DF2 put the 7 from the gas 0.56 eV (77%) too low, the 5 splittings on the surface 0.29 eV (31%) too low and the 3 recombinations 0.28 eV (22%) too high. In rev-vdW-DF2, 29 differences between them of over 0.2 eV (0.87 on average) were 58% off, and 86% had the right sign. So rev-vdW-DF2 missed our pass mark (0.2 eV and 25%, with differences under 50% off and 85% right in sign). RPBE met it. Trends between faces are barely tested. No measured case had a halogen, a precursor or a large ligand, or was on Mo or a silicide.", "In all 26 whole reactions that were checked against tabulated enthalpies (of metal halides, carbonyls and RuO₄), all four methods put the way from the gaseous precursor to the film too far uphill, by a mean 1.6 to 1.9 eV a molecule (47% to 57% of the mean size). Their spread doesn't show this error, and how it's shared among the steps is unknown.", "That check is of clean faces. Among spectators only two values were checked, water's binding among O on Ru and CO's barrier to burning among O on Rh (with 0.44 of a layer, against the measured 0.5), and the mean absolute error was 0.18 eV (20% of the mean size) in rev-vdW-DF2, 0.33 (37%) in r²SCAN+rVV10, 0.18 (21%) in optB88-vdW and 0.27 (30%) in RPBE. These are too few for a pass.", "A lower arrangement may exist. A fragment that is no step's reactant has seldom had such a start.", "Of 161 random states and tops on covered faces, a search twice as long from another seed found one lower by over 0.1 eV for 29 (18%), by 1.12 eV at most, and only a higher one for 25. It found one for 1 of the 2 that had none.", "In 14 random cases with no spin in the narrower cells, VASP's r²SCAN+rVV10 gave the saddles' heights over their two ends within 0.008 eV of this program's on average (1.0% of their mean size), and 0.04 eV at worst."], "outcome": "The top is a saddle that was converged on DFT's forces, with a negative curvature along its mode. DFT relaxations from its two sides gave the structures before and after it. Those could stop at 0.05 eV/Å, so either may be a shelf and no true minimum.", "top_above_the_reactants_eV": {"covered": {"r²SCAN+rVV10": 1.46, "optB88-vdW": 1.43, "RPBE": 1.59}, "clean": {"rev-vdW-DF2": 0.69, "r²SCAN+rVV10": 0.62, "optB88-vdW": 0.8, "RPBE": 0.69}}, "top_above_the_free_molecule_eV": {"covered": {"r²SCAN+rVV10": -1.48, "optB88-vdW": -0.99, "RPBE": 1.24, "signs": "differ, but only by RPBE's"}, "clean": {"rev-vdW-DF2": -2.86, "r²SCAN+rVV10": -3.46, "optB88-vdW": -2.65, "RPBE": -0.68}}, "rise_of_the_top_from_the_clean_face_eV": {"r²SCAN+rVV10": 1.98, "optB88-vdW": 1.66, "RPBE": 1.92, "signs": "agree"}, "entrance": "PET-MAD pressed the molecule through the layer onto the slab and lifted it off in several ways, and DFT relaxed only the highest point of the lowest one or two, with the height of its centre held and springs that keep its bonds from stretching far, which can raise it. A point whose layer then moved by over 0.8 Å is passed over, so the easiest way in may be lower. It lay 3.1 Å from the slab, and at -0.49 eV against the free molecule in rev-vdW-DF2. So no clear barrier over the gas was seen, but the potential may hide one further in.", "rates": {"about": "By transition-state theory, at kT/h over the highest in free energy of the top and the two sides, with no tunnelling, diffusion or count of equivalent paths. Where two fragments meet, a constant is per site, and is to be multiplied by both coverages. The adsorbate's atoms vibrate harmonically on a rigid slab, with imaginary modes and those under 50 cm⁻¹ raised to that, which understates the entropy of what is loosely bound. They leave out the layer's own vibrations and the entropy of its arrangements. The products apart have no energy here, so no rise to them is counted.", "°C": [200, 300, 400], "forward": {"rev-vdW-DF2_zero_point_change_to_the_top_eV": -0.17, "rev-vdW-DF2_prefactor_over_the_top_at_300_°C_per_s": "3.0e+12", "log10_rate_constant_per_s": {"rev-vdW-DF2": [-0.5, 1.8, 3.5], "r²SCAN+rVV10": [-1.3, 1.1, 2.9], "optB88-vdW": [-1.1, 1.3, 3.0], "RPBE": [-2.7, 0.0, 1.9], "range": [2.2, 1.8, 1.6], "range_without_RPBE": [0.8, 0.7, 0.6]}}, "from_the_gas": {"about": "Of an ideal gas that is trapped at every collision, and then either leaves or takes this step, on 15 sites a nm². It assumes a free way to where the path begins, which may be a ready hole in the layer, so the real chance may be orders of magnitude lower.", "collisions_per_site_and_s_at_10_Pa": [4600.0, 4100.0, 3800.0], "log10_chance_per_collision_if_the_way_in_is_free": {"rev-vdW-DF2": [0.0, 0.0, 0.0], "r²SCAN+rVV10": [0.0, 0.0, 0.0], "optB88-vdW": [0.0, 0.0, 0.0], "RPBE": [-18.4, -16.2, -14.6], "range": [18.4, 16.2, 14.6], "range_without_RPBE": [0.0, 0.0, 0.0]}}}, "in_rev-vdW-DF2": {"apart": {"IrCp(CO)2*": "Ir to 3 Ir; C to 1 Ir (×2)"}, "along_the_path": {"before": {"eV_against_the_top_on_the_structures_mesh": -1.02, "parting_C6–H7_Å": 1.09, "bonded": "Ir to 3 Ir; C to 1 Ir (×2)"}, "top": {"eV_against_the_top_on_the_structures_mesh": 0.0, "parting_C6–H7_Å": 1.47, "bonded": "Ir to 3 Ir; C to 1 Ir (×3); H to 1 Ir"}, "after": {"eV_against_the_top_on_the_structures_mesh": -0.28, "parting_C6–H7_Å": 2.28, "bonded": "Ir to 3 Ir; C to 1 Ir (×3); H to 1 Ir"}}, "at_the_top": {"bonds_to_the_slab_Å": {"Ir1–Ir(s)": [2.63, 2.73, 2.92], "C6–Ir(s)": [2.11], "H7–Ir(s)": [1.66], "C12–Ir(s)": [2.01], "C14–Ir(s)": [2.01]}, "own_bonds_Å": {"Ir1–C2": 2.27, "C2–C4": 1.44, "C4–C6": 1.43, "Ir1–C8": 2.35, "C6–C8": 1.46, "Ir1–C10": 2.21, "C2–C10": 1.43, "C8–C10": 1.44, "Ir1–C12": 2.01, "C12–O13": 1.2, "Ir1–C14": 2.03, "C14–O15": 1.2}, "bader_charge_e": -0.5, "bader_charges_e": {"Ir1": 0.45, "C2": -0.11, "C4": -0.08, "C6": -0.14, "C8": -0.11, "C10": -0.11, "C12": 0.78, "O13": -1.13, "C14": 0.78, "O15": -1.13}, "work_function_eV": {"the_layer_alone": 3.59, "with_it": 3.78}, "wavenumbers_cm-1": "670i 44 67 76 94 118 129 184 216 236 245 259 301 324 409 425 437 486 513 533 556 566 586 781 788 798 811 824 857 982 1004 1040 1078 1164 1250 1307 1348 1383 1697 1730 1894 3122 3131 3144 3153", "to_the_nearest_spectators_Å": ["H5–H(l) 2.10", "O15–H(l) 2.32", "H9–N(l) 2.67"]}}, "notes": ["IrCp(CO)2* is bound differently on the clean face (Ir to 3 Ir; C to 1 Ir (×5)), so the two faces' values are of unlike states.", "The two faces' tops are bound in unlike ways, so their difference includes a change of path."], "doubts": ["Some of these results are doubtful; see the notes after them."], "notes_on_the_results": {"doubts": ["IrCp(CO)2* on the clean face has a ring that lies on the slab, and holds its Ir by only one carbon, so it's well on the way to splitting."]}, "run_times": ["a search for a fragment's layers with the learned potential PET-MAD (200 atoms): 5,851 s on 16 vCPUs (AMD EPYC).", "anneals by molecular dynamics, and relaxations with a learned potential, and not DFT (168 atoms): 184 s on one shared H100.", "relaxations with a learned potential, and not DFT (168 atoms): 2 s on one shared H100.", "rev-vdW-DF2 relaxation of a slab in our DFT code, 5 runs (168 atoms): 226 to 295 s each on 16 vCPUs (AMD EPYC).", "a run of our DFT code that needed more memory, 3 runs (168 to 183 atoms): 270 to 470 s each on 16 vCPUs (AMD EPYC, Intel Xeon).", "rev-vdW-DF2 single point on a slab in our DFT code, with a search for lower electronic states, 3 runs (168 to 183 atoms): 961 to 1,237 s each on 32 vCPUs (AMD EPYC).", "a search for a fragment's poses with the learned potential PET-MAD (165 atoms): 2,507 s on 16 vCPUs (AMD EPYC).", "a search for a step's saddles with the learned potential PET-MAD, 2 runs (165 to 183 atoms): 1,190 to 3,836 s each on 16 vCPUs (AMD EPYC, Intel Xeon).", "a search for a fragment's poses among spectators with the learned potential PET-MAD (183 atoms): 1,821 s on 16 vCPUs (AMD EPYC).", "rev-vdW-DF2 search for a saddle and its ends in our DFT code, with the learned potential PET-MAD choosing the steps (183 atoms): 2,951 s on 16 vCPUs (AMD EPYC).", "r²SCAN+rVV10 single point on a slab in our DFT code, with a search for lower electronic states, 2 runs (168 to 183 atoms): 834 to 975 s each on 16 vCPUs (AMD EPYC).", "optB88-vdW single point on a slab in our DFT code, with a search for lower electronic states, 2 runs (168 to 183 atoms): 266 to 304 s each on 16 vCPUs (AMD EPYC).", "RPBE single point on a slab in our DFT code, with a search for lower electronic states, 2 runs (168 to 183 atoms): 168 to 216 s each on 16 vCPUs (AMD EPYC).", "rev-vdW-DF2 single point on a slab in our DFT code, with a search for lower electronic states (168 atoms): 190 s on 16 vCPUs (Intel Xeon).", "rev-vdW-DF2 force constants of an adsorbate by finite differences in our DFT code, 3 runs (183 atoms): 2,111 to 5,204 s each on 16 vCPUs (AMD EPYC, Intel Xeon)."]}